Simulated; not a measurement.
{"formula": "Ba2YTaO6", "space_group": "Fm-3m", "property": "Raman spectrum", "method": {"name": "harmonic modes at Γ, from force constants, Born charges and Raman tensors by perturbation theory in r²SCAN, with Placzek's formula for a powder's areas at 532 nm and 300 K, off resonance", "program": "The DFT code, with our own scripts for the modes, their symmetries and their areas", "known_error": "In our tests on 40 insulators, half of 110 measured Raman lines were met within 1.4%, and nine in ten within 7%; none of those crystals had an imaginary mode at Γ."}, "notes": ["Strongest means of largest area. Widths aren't calculated, and a narrow line may stand taller.", "Only a few kinds of bond are examined in naming a mode's motion, so it may also stretch others.", "The values leave out spin–orbit coupling.", "The remaining notes are on the crystal's structure and ground state.", "In a wide-gap oxide of Ti, V, Nb, Ta, Mo or W, the gap in r²SCAN is typically 0 to 15% below the measured edge of absorption, by our tests."], "caution": "Some of these results are doubtful; see the notes after them.", "values": {"lines_allowed_by_symmetry": 4, "strongest_line_cm-1": null, "strongest_line_percent_of_area": null, "strongest_line_efficiency_1e-9_per_cm_per_sr": null, "total_efficiency_1e-9_per_cm_per_sr": null, "lines": [{"frequency_cm-1": 94, "symmetry": "T2g", "area_percent_of_strongest": null, "kinetic_energy_and_motion": "Ba 99%"}, {"frequency_cm-1": 379, "symmetry": "T2g", "area_percent_of_strongest": null, "kinetic_energy_and_motion": "O 99%; bends TaO₆ groups"}, {"frequency_cm-1": 579, "symmetry": "Eg", "area_percent_of_strongest": null, "kinetic_energy_and_motion": "O 100%; stretches Ta–O antisymmetrically"}, {"frequency_cm-1": 826, "symmetry": "A1g", "area_percent_of_strongest": null, "kinetic_energy_and_motion": "O 100%; stretches Ta–O symmetrically"}], "optical_modes_by_where_symmetry_allows_them": {"Raman": "A1g + Eg + 2T2g", "infrared": "4T1u", "neither Raman nor infrared": "T1g + T2u"}, "mean_electronic_permittivity": 4.26}, "structure": {"cell": {"a": 8.458}, "sites": [["Ba", "8c", 0.25, 0.25, 0.25], ["Y", "4a", 0, 0, 0], ["Ta", "4b", 0.5, 0.5, 0.5], ["O", "24e", 0.2643, 0, 0]], "relaxed_in": "r²SCAN", "starting_structure": "a calculated one from the Materials Project"}, "ground_state": {"method": "r²SCAN", "program": "dft", "energy_above_hull_meV_per_atom": 0, "magnetic_order": "none"}, "notes_on_the_results": {"notes": ["By the unsettled areas, the line of largest area, at 94 cm⁻¹ and of symmetry T2g, has an efficiency of 70.1 × 10⁻⁹ per cm and steradian, and 53% of the area of all the lines. Together, they have 133 × 10⁻⁹ per cm and steradian.", "No strongest line or area counts as a value, since the structure is unstable as calculated.", "An imaginary frequency means that in r²SCAN the crystal would distort along that vibration. Moving the atoms along the vibration at 74i cm⁻¹ would lower the space group to I4/m, R-3 or C2/m, or further, depending on how its components are combined.", "An imaginary mode, T1g at 74i cm⁻¹, isn't Raman-active, and so isn't among the lines.", "Its harmonic spectrum, by frozen waves, has a mode of 74i cm⁻¹ at Γ, so the crystal may distort at 0 K, and all of this is for the undistorted structure."]}, "run_times": {"this_property": ["r²SCAN DFPT Γ-point phonons, permittivity and Born charges with their ground state (10 atoms, 4×4×4 k-mesh, further k-points of its own for the field's response): 40 s on 4 vCPUs (Intel Xeon).", "r²SCAN DFPT Raman tensors and χ⁽²⁾ with their ground state (10 atoms, 3×3×3 k-mesh, 4×4×4 k-mesh for the density and further k-points of its own for the field's response): 28 s on 16 vCPUs (AMD EPYC).", "Together these used 10 vCPU-minutes."]}}